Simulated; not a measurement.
{"title": "GeH₄(g) → GeH₃* + H*, at two bonded surface atoms (bare Ge and bare Ge) on otherwise H-covered Ge(110)", "sort": "dissociative adsorption", "process": "epitaxy on Ge from the vapour, or its doping, pretreatment or contamination", "equation": "GeH₄(g) → GeH₃* + H*", "surface": "H-covered Ge(110): unreconstructed. Each dangling bond bears H, except at the reacting site. The site is two bonded surface atoms (Ge and Ge), which are bare. What it costs to uncover a site isn't counted. In the equation, * marks a group on the surface.", "molecules": ["germane"], "series": [{"series": "dissociative adsorption, as the crystal changes (reaction: GeH₄(g) → GeH₃* + H*; face: (110); cover of the other sites: H; site: two bonded surface atoms)", "what_changes": "the crystal", "here": "Ge, at two bonded surface atoms (bare Ge and bare Ge)"}, {"series": "dissociative adsorption, as the reaction changes (crystal: Ge; face: (110); cover of the other sites: H; at two bonded surface atoms (bare Ge and bare Ge))", "what_changes": "the reaction", "here": "GeH₄(g) → GeH₃* + H*"}, {"series": "dissociative adsorption, as the face changes (reaction: GeH₄(g) → GeH₃* + H*; crystal: Ge; cover of the other sites: H)", "what_changes": "the face", "here": "(110), at two bonded surface atoms (bare Ge and bare Ge)"}], "method": {"slab": "The slab has 5 atomic layers, and was built at the bulk's r²SCAN+rVV10 lattice constants. Its lowest layer is held, as is the underside's ending of H. The top's reconstruction and cover were chosen, and weren't tested against others. For this record DFT relaxed all but the 24 held atoms of the slab's 82 (Ge₆₀H₂₂), in a periodic cell of 12.00 by 11.31 Å at 90° (1.36 nm²) that is 25 Å high.", "dft": "Plane-wave PAW DFT in our DFT code, with a cutoff of 510 eV (around which the plane waves fade out), a 2×2 mesh of k-points shifted from Γ by 0.5 and 0.5 of a step, Gaussian smearing of 0.02 eV and a dipole correction. Each gas is one molecule in a box, at the same cutoff. Structures were converged on r²SCAN+rVV10's own forces, to 0.03 eV/Å unless a doubt says otherwise, by our optimiser, in which a learned potential only chooses the next point. Each energy is then a single point with a search for lower electronic states, magnetic ones included. The values in HSE06-D3(BJ), rev-vdW-DF2 and RPBE are such single points on r²SCAN+rVV10's structures, and not those methods' own minima or saddles. RPBE has no dispersion term, so can put a state that dispersion binds, as it does a large adsorbed molecule, far too high.", "search": "Paths were searched with the potential PET-MAD (PET-MAD-S 1.6, learned from r²SCAN without spin), with D3(BJ) added. From 2 choices of reacting atoms it relaxed 105 poses with the bonds half made, tried to climb from 13 of them to saddles, and drove the bonds from 10 other starts, and found 14 paths, repeats included. 4 of the lowest paths were then tried in DFT. The record gives one that runs downhill from the gas if there is one, and otherwise the lowest, preferring those without side reactions. Each saddle has a negative curvature in DFT, and was followed down on both sides. A lower path, or another reaction altogether, may exist. Any barrier between the gas and the path's start wasn't searched for in DFT.", "clusters": "A value “on a cluster” is the slab's in HSE06-D3(BJ), plus the named method's less HSE06-D3(BJ)'s on H16Ge7, which is cut from each structure around the reacting atoms, with H on its 10 cut bonds. A gas is its own cluster. Those runs are our DFT code's, all-electron and scalar-relativistic, with the functionals in x2c-TZVPPall with added diffuse functions, and with no counterpoise correction. CCSD(T) is on restricted Hartree–Fock orbitals, with a frozen core and frozen natural orbitals, in x2c-TZVPPall, and MP2 adds the step to x2c-QZVPPall with diffuse functions, without extrapolating. Whatever the cluster leaves out, such as most of a molecule's binding by dispersion, stays the hybrid's. As a test of the cut, the change from r²SCAN+rVV10 to HSE06-D3(BJ) in the barrier differs by 0.03 eV between cluster and slab, or 3% of that value.", "zero_point_terms": "They are harmonic, from the vibrations of 13 atoms at and around the reacting bonds, with all the others held. Each is for r²SCAN+rVV10's own states, and needn't suit a method whose value is between others.", "warnings": "The optimiser's points go through the program's interface for dynamics, which can warn of a trajectory's energy whenever the search jumps to an unrelated structure. A real change of electronic state at a given structure shows against its single point, and is then listed as a doubt."}, "known_errors": ["This sort of step missed our check against measurements. Against 3 measured activation energies of hydrides' and HCl's sticking on Si(001) and Ge(001), with zero-point terms added and the lowest of our mechanisms for each, r²SCAN+rVV10 was off by 0.33 eV on average (98% of their mean size), and too low in each. On the same structures the error was 0.26 eV (77%) in HSE06-D3(BJ), 0.21 eV (62%) in rev-vdW-DF2, 0.19 eV (57%) in RPBE. An apparent activation energy of sticking is only a rough measure of the saddle's energy from the gas.", "In 94 random steps of this kind, a second search with two to four times the tries found a path more than 0.1 eV lower, or one with no barrier, in 6, where barriers averaged 1.0 eV. Six slower ones hadn't ended, and neither search can find a mechanism that wasn't among its routes.", "On our structures, mostly of non-metals, VASP's single points repeated 133 of r²SCAN+rVV10's barriers to 0.008 eV on average (1% of their mean size), and 159 reaction energies to 0.012 eV (1%). A finer k-mesh moved such values by under 0.01 eV on average (under 1%), and by 0.17 eV at most.", "Energies are electronic ones, extrapolated to no smearing, with no zero-point, thermal or entropy terms and no spin–orbit coupling. They hold for this slab and coverage, and the slab's size wasn't varied for this case."], "reacting_bonds": {"site_and_mechanism": "GeH₃ goes to a surface Ge atom and H to the other", "bonds_to_form": ["Ge83–Ge8", "H84–Ge4"], "bonds_to_break": ["Ge83–H84"]}, "outcome": "One saddle was found on the path.", "values": [{"quantity": "barrier", "definition": "The energy of the saddle less that of the path's start.", "eV": {"r²SCAN+rVV10": 0.79, "CCSD(T) on a cluster": 0.94, "HSE06-D3(BJ)": 0.84, "rev-vdW-DF2": 0.89, "RPBE": 0.87, "ωB97M-V on a cluster": 0.98}, "agreement": "The slab's 3 methods with dispersion span 0.10 eV, or 13% of r²SCAN+rVV10's value.", "zero_point_term_to_add_eV": {"r²SCAN+rVV10": -0.03}}, {"quantity": "saddle's energy from the gas", "definition": "The energy of the saddle less that of the reactants apart. It's negative where the saddle lies below the gas's level.", "eV": {"r²SCAN+rVV10": 0.47, "CCSD(T) on a cluster": 0.6, "HSE06-D3(BJ)": 0.4, "rev-vdW-DF2": 0.62, "RPBE": 1.04, "ωB97M-V on a cluster": 0.58}, "agreement": "The slab's 3 methods with dispersion agree on the sign, and span 0.22 eV, or 47% of r²SCAN+rVV10's value. RPBE, without dispersion, has the same sign as r²SCAN+rVV10.", "zero_point_term_to_add_eV": {"r²SCAN+rVV10": -0.01}}, {"quantity": "reverse barrier", "definition": "The energy of the saddle less that of the path's end.", "eV": {"r²SCAN+rVV10": 2.23, "CCSD(T) on a cluster": 2.48, "HSE06-D3(BJ)": 2.29, "rev-vdW-DF2": 1.97, "RPBE": 1.94, "ωB97M-V on a cluster": 2.45}, "agreement": "The slab's 3 methods with dispersion span 0.32 eV, or 14% of r²SCAN+rVV10's value.", "zero_point_term_to_add_eV": {"r²SCAN+rVV10": -0.06}}, {"quantity": "largest rise", "definition": "Each method's own largest rise from one state to a later one, between the reactants and the products, among the states that it calculated. In r²SCAN+rVV10 it's from the path's start to the saddle.", "eV": {"r²SCAN+rVV10": 0.79, "CCSD(T) on a cluster": 0.94, "HSE06-D3(BJ)": 0.84, "rev-vdW-DF2": 0.89, "RPBE": 1.04, "ωB97M-V on a cluster": 0.98}, "agreement": "The slab's 3 methods with dispersion span 0.10 eV, or 13% of r²SCAN+rVV10's value.", "zero_point_term_to_add_eV": {"r²SCAN+rVV10": -0.03}}, {"quantity": "adsorption energy", "definition": "The energy of the path's start less that of the reactants apart. It's negative where the gas binds, before it reacts. Only places near the reacting sites were searched.", "eV": {"r²SCAN+rVV10": -0.32, "CCSD(T) on a cluster": -0.35, "HSE06-D3(BJ)": -0.45, "rev-vdW-DF2": -0.26, "RPBE": 0.18, "ωB97M-V on a cluster": -0.39}, "agreement": "The slab's 3 methods with dispersion agree on the sign, and span 0.19 eV, or 59% of r²SCAN+rVV10's value. RPBE, without dispersion, has the opposite sign to r²SCAN+rVV10.", "zero_point_term_to_add_eV": {"r²SCAN+rVV10": 0.02}}, {"quantity": "reaction energy", "definition": "The energy of the path's end less that of the reactants apart. It's negative where the step releases energy. The product is the minimum in which this path ends, and may not be the lowest.", "eV": {"r²SCAN+rVV10": -1.76, "CCSD(T) on a cluster": -1.89, "HSE06-D3(BJ)": -1.9, "rev-vdW-DF2": -1.35, "RPBE": -0.9, "ωB97M-V on a cluster": -1.87}, "agreement": "The slab's 3 methods with dispersion agree on the sign, and span 0.55 eV, or 31% of r²SCAN+rVV10's value. RPBE, without dispersion, has the same sign as r²SCAN+rVV10.", "zero_point_term_to_add_eV": {"r²SCAN+rVV10": 0.04}}], "rate_constants": {"about": "log₁₀ of rates in s⁻¹ over one saddle at one site, by harmonic transition-state theory. Each takes its method's energies, and r²SCAN+rVV10's quantum vibrations of the atoms that the zero-point terms cover, with those under 50 cm⁻¹ raised to that. The spread is that of the methods with dispersion. It isn't the whole error, since tunnelling, other paths, anharmonic motion and the other atoms' entropy are left out. None is given where a barrier is too low for the theory, or from a molecule that the method binds by under 3kT. They haven't been checked against measurements, and aren't rates of growth or etching.", "tables": [{"of": "From the gas over the saddle. It's for a free site and an ideal gas at 1 Torr, and holds while adsorbed molecules mostly desorb again. None is given where they would mostly fill the site.", "rates": [{"celsius": 300, "log10_per_second": {"r²SCAN+rVV10": -1.5, "CCSD(T) on a cluster": -2.7, "HSE06-D3(BJ)": -0.9, "rev-vdW-DF2": -2.9, "RPBE": -6.6, "ωB97M-V on a cluster": -2.6}, "spread_in_decades": 2.0}, {"celsius": 400, "log10_per_second": {"r²SCAN+rVV10": -0.8, "CCSD(T) on a cluster": -1.8, "HSE06-D3(BJ)": -0.3, "rev-vdW-DF2": -2.0, "RPBE": -5.2, "ωB97M-V on a cluster": -1.7}, "spread_in_decades": 1.7}, {"celsius": 500, "log10_per_second": {"r²SCAN+rVV10": -0.3, "CCSD(T) on a cluster": -1.2, "HSE06-D3(BJ)": 0.1, "rev-vdW-DF2": -1.4, "RPBE": -4.1, "ωB97M-V on a cluster": -1.1}, "spread_in_decades": 1.5}]}, {"of": "From the path's start over the saddle. The molecule can desorb instead, so this doesn't rank gases by how readily they react.", "rates": [{"celsius": 300, "log10_per_second": {"r²SCAN+rVV10": 5.4, "CCSD(T) on a cluster": 4.0, "HSE06-D3(BJ)": 4.9, "rev-vdW-DF2": 4.5, "RPBE": null, "ωB97M-V on a cluster": 3.7}, "spread_in_decades": 1.7}, {"celsius": 400, "log10_per_second": {"r²SCAN+rVV10": 6.3, "CCSD(T) on a cluster": 5.2, "HSE06-D3(BJ)": 5.9, "rev-vdW-DF2": 5.6, "RPBE": null, "ωB97M-V on a cluster": 4.9}, "spread_in_decades": 1.4}, {"celsius": 500, "log10_per_second": {"r²SCAN+rVV10": 7.1, "CCSD(T) on a cluster": 6.1, "HSE06-D3(BJ)": 6.7, "rev-vdW-DF2": 6.4, "RPBE": null, "ωB97M-V on a cluster": 5.8}, "spread_in_decades": 1.3}]}, {"of": "Backwards from the path's end over the saddle.", "rates": [{"celsius": 300, "log10_per_second": {"r²SCAN+rVV10": -6.1, "CCSD(T) on a cluster": -8.3, "HSE06-D3(BJ)": -6.6, "rev-vdW-DF2": -3.8, "RPBE": -3.5, "ωB97M-V on a cluster": -8.0}, "spread_in_decades": 4.5}, {"celsius": 400, "log10_per_second": {"r²SCAN+rVV10": -3.2, "CCSD(T) on a cluster": -5.1, "HSE06-D3(BJ)": -3.7, "rev-vdW-DF2": -1.3, "RPBE": -1.0, "ωB97M-V on a cluster": -4.9}, "spread_in_decades": 3.8}, {"celsius": 500, "log10_per_second": {"r²SCAN+rVV10": -1.1, "CCSD(T) on a cluster": -2.7, "HSE06-D3(BJ)": -1.5, "rev-vdW-DF2": 0.6, "RPBE": 0.8, "ωB97M-V on a cluster": -2.5}, "spread_in_decades": 3.3}]}]}, "states": {"about": "All of these are r²SCAN+rVV10's, unless a key names another method. An atom's number is its place in the cell, and a bonded neighbour is any atom within about 1.3 times the sum of the covalent radii, which at a saddle can be a mere contact. Energies count from the surface before the step, with any arriving gas far away. An imaginary wavenumber is from DFT's curvature along a direction that the optimiser's model gave, so its size is a lower limit. Stiff vibrations are the harmonic ones above 1300 cm⁻¹, of the atoms around the reacting bonds alone. Bader's charges are left out where their basins were doubtful, and on a slab with covalent bonds between like atoms, where their signs can mislead. Löwdin's are on another scale, and are too positive by the electrons that their orbitals miss, as their mean shows. A slab's gap and edges are those of the whole thin slab at its k-points, surface states and underside included, so they aren't the material's own. Those points omit Γ, so they can overstate even the slab's gap, and serve only to compare states. Where a molecule has no bound empty level, its LUMO is a state of its box. The dipole is the whole cell's, and is positive where its positive end is on top.", "in_order": [{"state": "the surface before the step", "is": "a minimum", "stiff_vibrations_per_cm": [2015, 2043], "bonded_neighbours_Å": {"Ge4": "Ge8 2.43, Ge7 2.43, Ge16 2.43", "Ge8": "Ge4 2.43, Ge5 2.50, Ge20 2.57"}, "loewdin_charges_e": {"Ge4": 0.18, "Ge8": -0.08, "mean of all atoms": 0.03}, "gap_eV": {"r²SCAN+rVV10": 0.98, "HSE06-D3(BJ)": 1.33}, "band_edges_from_the_vacuum_eV": {"r²SCAN+rVV10": {"highest_filled": -5.0, "lowest_empty": -4.02}, "HSE06-D3(BJ)": {"highest_filled": -5.14, "lowest_empty": -3.81}}, "dipole_e_Å": -0.06}, {"state": "the arriving gas", "is": "a molecule of GeH₄", "lengths_Å": {"Ge83–H84": 1.52}, "stiff_vibrations_per_cm": [2165, 2175, 2176, 2176], "bonded_neighbours_Å": {"Ge83": "H84 1.52, H87 1.52, H86 1.52, H85 1.52", "H84": "Ge83 1.52"}, "loewdin_charges_e": {"Ge83": 0.39, "H84": -0.04, "mean of all atoms": 0.04}, "homo_lumo_gap_eV": {"r²SCAN+rVV10": 8.5, "HSE06-D3(BJ)": 8.66}}, {"state": "the path's start", "is": "a minimum", "energy_eV": -0.32, "lengths_Å": {"Ge83–Ge8": 4.06, "H84–Ge4": 2.08, "Ge83–H84": 1.56}, "stiff_vibrations_per_cm": [1886, 2002, 2037, 2157, 2180, 2192], "bonded_neighbours_Å": {"Ge4": "Ge16 2.44, Ge7 2.44, Ge8 2.45", "Ge8": "Ge4 2.45, Ge5 2.50, Ge20 2.54", "Ge83": "H87 1.52, H85 1.52, H86 1.52, H84 1.56", "H84": "Ge83 1.56"}, "loewdin_charges_e": {"Ge4": 0.19, "Ge8": -0.12, "Ge83": 0.44, "H84": -0.06, "mean of all atoms": 0.03}, "gap_eV": {"r²SCAN+rVV10": 1.26, "HSE06-D3(BJ)": 1.63}, "dipole_e_Å": 0.19}, {"state": "the saddle", "is": "a saddle", "energy_eV": 0.47, "lengths_Å": {"Ge83–Ge8": 2.96, "H84–Ge4": 1.64, "Ge83–H84": 1.92}, "angles_deg": {"H84–Ge83–Ge8": 76, "Ge83–H84–Ge4": 106}, "imaginary_wavenumber_per_cm": 373, "stiff_vibrations_per_cm": [1632, 2008, 2023, 2087, 2119, 2176], "bonded_neighbours_Å": {"Ge4": "H84 1.64, Ge7 2.46, Ge16 2.46, Ge8 2.47, Ge83 2.86", "Ge8": "Ge4 2.47, Ge5 2.47, Ge20 2.48, Ge83 2.96", "Ge83": "H87 1.52, H85 1.52, H86 1.53, H84 1.92, Ge4 2.86, Ge8 2.96", "H84": "Ge4 1.64, Ge83 1.92"}, "loewdin_charges_e": {"Ge4": 0.1, "Ge8": -0.16, "Ge83": 0.51, "H84": -0.03, "mean of all atoms": 0.03}, "gap_eV": {"r²SCAN+rVV10": 1.08, "HSE06-D3(BJ)": 1.44}, "dipole_e_Å": 0.24}, {"state": "the path's end", "is": "a minimum", "energy_eV": -1.76, "lengths_Å": {"Ge83–Ge8": 2.43, "H84–Ge4": 1.54, "Ge83–H84": 3.93}, "stiff_vibrations_per_cm": [2033, 2038, 2043, 2111, 2125, 2149], "bonded_neighbours_Å": {"Ge4": "H84 1.54, Ge16 2.43, Ge7 2.44, Ge8 2.44", "Ge8": "Ge83 2.43, Ge4 2.44, Ge5 2.44, Ge20 2.44", "Ge83": "H85 1.52, H86 1.53, H87 1.53, Ge8 2.43", "H84": "Ge4 1.54"}, "loewdin_charges_e": {"Ge4": 0.09, "Ge8": 0.0, "Ge83": 0.27, "H84": -0.03, "mean of all atoms": 0.03}, "gap_eV": {"r²SCAN+rVV10": 2.11, "HSE06-D3(BJ)": 2.46}, "dipole_e_Å": 0.0}]}, "structures": {"about": "Positions in Å of the reacting groups and the atoms that hold them, with the vacuum along +z. The slab is periodic in its plane, so two bonded atoms may be printed a cell apart. The minima and saddles are r²SCAN+rVV10's.", "the path's start": "Ge4 2.20 4.56 14.88; Ge5 5.92 4.32 15.20; Ge7 0.02 5.65 15.15; Ge8 4.07 5.95 15.65; Ge16 2.02 2.81 13.19; Ge20 3.97 6.99 13.33; Ge83 2.23 3.09 17.86; H84 1.96 3.09 16.32; H85 1.35 4.18 18.45; H86 1.84 1.71 18.36; H87 3.71 3.38 18.04", "the saddle": "Ge4 2.13 4.44 14.96; Ge5 5.92 4.30 15.19; Ge7 0.00 5.64 15.15; Ge8 4.06 5.90 15.48; Ge16 2.00 2.75 13.17; Ge20 4.02 7.07 13.30; Ge83 2.52 4.80 17.77; H84 2.18 3.56 16.35; H85 2.28 6.26 18.11; H86 1.33 4.01 18.33; H87 3.85 4.21 18.22", "the path's end": "Ge4 2.01 4.24 15.17; Ge5 5.99 4.26 15.19; Ge7 0.01 5.63 15.19; Ge8 3.99 5.65 15.23; Ge16 2.00 2.81 13.21; Ge20 4.00 7.09 13.25; Ge83 3.85 6.68 17.43; H84 2.00 3.36 16.43; H85 4.25 8.15 17.49; H86 2.40 6.55 17.91; H87 4.75 5.89 18.37"}, "run_times": ["relaxations with the learned potential PET-MAD and D3(BJ) (82 atoms): 18 s on 8 vCPUs (Intel Xeon).", "search for the step's paths with the learned potential PET-MAD and D3(BJ) (87 atoms): 1,123 s on 16 vCPUs (AMD EPYC).", "r²SCAN+rVV10 relaxation in our DFT code, with the learned potential PET-MAD choosing the steps, 2 runs (82 to 87 atoms): 60 to 97 s each on 16 vCPUs (AMD EPYC).", "r²SCAN+rVV10 single point in our DFT code, with a search for lower electronic states, 5 runs (82 to 87 atoms): 121 to 178 s each on 16 vCPUs (AMD EPYC).", "r²SCAN+rVV10 relaxation of a molecule in our DFT code, with the learned potential PET-MAD choosing the steps (5 atoms): 18 s on 8 vCPUs (AMD EPYC).", "r²SCAN+rVV10 single point of a molecule in our DFT code, with a search for lower electronic states (5 atoms): 19 s on 8 vCPUs (AMD EPYC).", "r²SCAN+rVV10 search for saddles and their ends in our DFT code, with the learned potential PET-MAD choosing the steps (87 atoms): 1,223 s on 16 vCPUs (AMD EPYC).", "rev-vdW-DF2 single point of a molecule in our DFT code, with a search for lower electronic states (5 atoms): 11 s on 8 vCPUs (AMD EPYC).", "RPBE single point of a molecule in our DFT code, with a search for lower electronic states (5 atoms): 6 s on 8 vCPUs (AMD EPYC).", "HSE06-D3(BJ) single point of a molecule in our DFT code, with a search for lower electronic states (5 atoms): 16 s on 8 vCPUs (AMD EPYC).", "rev-vdW-DF2 single point in our DFT code, with a search for lower electronic states (82 atoms): 96 s on 16 vCPUs (AMD EPYC).", "RPBE single point in our DFT code, with a search for lower electronic states (82 atoms): 79 s on 16 vCPUs (AMD EPYC).", "HSE06-D3(BJ) single point in our DFT code, with a search for lower electronic states (82 atoms): 23 s on one H200.", "rev-vdW-DF2 single points on 3 structures in our DFT code, with a search for lower electronic states (87 atoms): 379 s on 16 vCPUs (AMD EPYC).", "RPBE single points on 3 structures in our DFT code, with a search for lower electronic states (87 atoms): 359 s on 16 vCPUs (AMD EPYC).", "HSE06-D3(BJ) single points on 3 structures in our DFT code, with a search for lower electronic states (87 atoms): 59 s on one H200.", "r²SCAN+rVV10 force constants by finite differences in our DFT code, 4 runs (82 to 87 atoms): 478 to 1,353 s each on 16 vCPUs (AMD EPYC).", "r²SCAN+rVV10 force constants by finite differences in our DFT code (5 atoms): 53 s on 8 vCPUs (AMD EPYC).", "single points of a molecule or a capped cluster in HSE06-D3(BJ), ωB97M-V, r²SCAN+rVV10, in a triple-zeta basis, in our DFT code, 5 runs (5 to 23 atoms): 4 to 53 s each on 8 vCPUs (AMD EPYC).", "CCSD(T) of a molecule or a capped cluster in a triple-zeta basis, with MP2 in a quadruple-zeta one, in our DFT code, 4 runs (18 to 23 atoms): 44 to 246 s each on 32 vCPUs (AMD EPYC).", "CCSD(T) of a molecule or a capped cluster in a triple-zeta basis, with MP2 in a quadruple-zeta one, in our DFT code (5 atoms): 5 s on 8 vCPUs (AMD EPYC)."]}